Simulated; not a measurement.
{"formula": "CrNiPd2", "space_group": "P4/mmm", "property": "orbital make-up of the electronic states", "method": {"name": "r²SCAN, with Löwdin's projections of the states", "program": "our DFT code", "known_error": "In our tests on 61 crystals, our DFT code and VASP agreed within 0.05 eV on a centre and 1 point on a share nine times in ten, but another choice of orbitals often changes a share by 10 to 60% of itself, and typically moves a centre by 0.1 eV, or by 0.3 for an early metal's d and 0.7 for a metal's p."}, "notes": ["Our DFT code projects the states on free atoms' orbitals, made orthogonal by Löwdin's method, and our own script averages over energy, so counts and shares are approximate.", "A shell's centre is the mean energy of the middle 80% of its filled states, over all its element's atoms, and its marks are the means around their 10% and 90% points. Its count includes its share of the bonds, so a formally empty shell has one too.", "Energies are from the Fermi level, and states are counted down to −12 eV, or −17 for Cr 3d. A shell may have gaps between its marks, so its centre is a mean and needn't be a level. Weight in a distant band can pull a mark far out, and the centre too.", "Densities of states are of both spins, and are converged to about 5%, except beside narrow peaks and in dips. Those at the Fermi level are averaged over about 0.1 eV, so beside a steep edge they take in its tail.", "The rest of the states lies in shells that aren't named, such as most elements' outer s, or in no orbital, as between the atoms. Most metals' empty p shells aren't projected on, so their neighbours' counts and shares take in part of that weight.", "The remaining notes are on the crystal's structure and ground state.", "r²SCAN puts the magnetic metals Cr, Fe and Co too low in energy beside many of their compounds, so one that has been made can seem unstable, most of all where that element is among its competing phases.", "r²SCAN can give a metal moments that are too large, or that the real one lacks, and can choose the wrong order."], "structure": {"cell": {"a": 3.866, "c": 3.66}, "sites": [["Cr", "1a", 0, 0, 0], ["Ni", "1c", 0.5, 0.5, 0], ["Pd", "2e", 0, 0.5, 0.5]], "relaxed_in": "r²SCAN", "starting_structure": "a calculated one from the Alexandria database"}, "values": {"filled_shells": {"Cr 3d": {"electrons_per_atom": 4.9, "centre_eV": -2.02, "lower_mark_eV": -4.6, "upper_mark_eV": -0.4}, "Ni 3d": {"electrons_per_atom": 8.8, "centre_eV": -1.62, "lower_mark_eV": -3.6, "upper_mark_eV": -0.4}, "Pd 4d": {"electrons_per_atom": 9.3, "centre_eV": -3.31, "lower_mark_eV": -5.0, "upper_mark_eV": -1.1}}, "states_at_the_fermi_level_per_eV_per_atom": 0.99, "mean_states_per_eV_per_atom_in_ranges_from_the_fermi_level": {"−1.5 to 0 eV": 1.57, "−0.3 to 0 eV": 1.21, "0 to 0.3 eV": 0.89, "0 to 1.5 eV": 0.5}, "shares_at_the_fermi_level_percent": {"Ni 3d": 33, "Pd 4d": 29, "Cr 3d": 29, "the rest": 9}, "states_at_the_fermi_level_per_eV_per_atom_of_its_element": {"Cr 3d": 1.13, "Ni 3d": 1.28, "Pd 4d": 0.58}}, "ground_state": {"method": "r²SCAN", "program": "our DFT code", "energy_above_hull_meV_per_atom": 57, "magnetic_order": "ferrimagnetic"}, "notes_on_the_results": {"notes": ["Within 1.5 eV of the Fermi level the density of states, per eV and atom and averaged over about 0.1 eV, is highest (2.07) at the lower end of that range. Within 1.5 eV of the Fermi level it is lowest (0.22) at the upper end of that range."]}, "run_times": {"this_property": ["Our DFT code, r²SCAN single point with density of states (8 atoms, 9×9×9 k-mesh, 17×17×17 k-mesh for the density of states, spin-polarised): 53 s on 16 vCPUs (AMD EPYC)."]}}